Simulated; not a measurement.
{"compound": "Cu(C7H11N2)(C5H12Si)", "formula": "C12H23CuN2Si", "g_per_mol": 287.0, "ligands_with_charges_guessed_from_their_bond_lengths": {"C7H11N2": "CC([NH-])=CC1=NCCC1, bound by 2 N", "C5H12Si": "C=C[Si](C)(C)C, bound by 2 C"}, "crystal": "The start is a measured structure (at 173 K, Park et al., 2006, doi:10.1021/ic061016e; COD 4332880). As it's used here, it's in P2_1/c and is made of molecules, with 4 C12H23CuN2Si in a primitive cell.", "method": "Plane-wave PAW DFT in VASP 6.6.1, at 520 eV, without spin–orbit coupling. rev-vdW-DF2 relaxed the crystal, with its cell and in its starting symmetry unless a mode at Γ proved clearly unstable, and the free molecule. r²SCAN-D4, r²SCAN+rVV10 and, in all but the dearest crystals, PBE0-D4 are single points on those structures. The compound is taken to stay this crystal and to evaporate whole: melting, other crystal forms, the loss of a ligand and decomposition weren't calculated, so a value doesn't show that it can be sublimed. Each molecule is in a cube that keeps it over 9 Å from its images, with a dipole correction. The crystal's k-mesh is 3×2×1 for its energies, in a primitive cell of 5.7×11.7×21.7 Å, and repeats over at least 10.5 Å for its relaxation. PBE0's exact exchange is cut off at 7 Å in both phases. No larger or smaller molecule was tried in the vapour. Every method shares rev-vdW-DF2's harmonic vibrations. The crystal has no thermal expansion or disorder, which overstates the entropy of sublimation and the pressure. The gas is ideal, with one conformer and any mirror image. Above its melting point the real pressure is the liquid's, which is lower. The vibrations come from finite differences, of 0.007 Å in the gas and 0.015 Å in the crystal, in a cell of 312 atoms at one k-point, with Phonopy and no dipole–dipole correction. Imaginary modes count as real, and none as under 8 cm⁻¹. By our own approximation, each group that can turn has a weak further spring, so that its entropy tends to a free rotor's and doesn't grow without limit.", "known_errors": ["In a check against measurements, rev-vdW-DF2 met our marks for enthalpies and temperatures, but missed our mark for changes between like compounds. They're mostly halides, carbonyls, cyclopentadienyls and β-diketonates, with no amide or alkoxide. Some vibrations, single points and gases' shapes were redone after its first scores.", "On 69 measured crystals the enthalpy's mean error was 13% in rev-vdW-DF2, 13% in r²SCAN-D4, 19% in r²SCAN+rVV10 and 11% in PBE0-D4, with biases of +8%, +3%, +17% and +3%. Part of that is the measurements', as two of one compound differ by 13% on average, in the 39 that have several. In rev-vdW-DF2 the change between 92 like pairs was off by 14 kJ/mol (81% of its mean size), with the right sign in 40 of the 53 changes of 10 kJ/mol or more.", "On 29, the kelvins at which a measured pressure is reached were off by 8%, 12%, 8% and 12%, in that order of methods, and the pressures by a mean 1.0, 1.6, 1.0 and 1.7 powers of ten. For the 16 metal-organics, hypothetical packings included, log10 of the calculated pressure over the measured one averaged +1.2, +1.9, +0.1 and +2.4, and 9 M(acac)3's entropies of sublimation were 12 to 20% too high, which r²SCAN+rVV10's high enthalpies offset.", "Hypothetical packings were off by 24% in 25 enthalpies and 15% in 6 temperatures, in rev-vdW-DF2. The worst temperature, ZrBr4's, was off by -44%.", "A second DFT program, our DFT code, repeated 44 early crystals' static energies on the same structures. It differed by a mean 1.5% in r²SCAN+rVV10, but was always lower in rev-vdW-DF2: by 4 to 7% for compounds with carbon, and by up to 18% for halides.", "In small crystals, 680 eV (six tested) or finer grids (five) moved the static energies by 0.6% at most. Another 3 Å on the least vacuum and the mesh's least repeat (eleven) moved them by up to 0.3%, or 2% in SbI3. A larger cell for the vibrations moved six crystals' entropies by up to 1.6%, and their lowest optical modes by up to 7%, but in 39 whose first cell had forces of over 0.04 eV/Å it moved the entropy by up to 6%, and in 17 of those a low mode by 10 to 58%. ", "For a random 30 early molecules of over 35 atoms, a longer search of the gas's shapes, from another seed, gained at most 0.6 kJ/mol (0.3% of the static energy). "], "spin": {"net_unpaired_electrons": "0", "about": "No other spin of the crystal's own molecule was calculated."}, "sublimation": [{"change": "Cu(C7H11N2)(C5H12Si), crystal → Cu(C7H11N2)(C5H12Si), gas", "static_energy_kJ_per_mol": {"rev-vdW-DF2": 114.5, "r²SCAN-D4": 105.4, "r²SCAN+rVV10": 116.0, "PBE0-D4": 105.1, "range": "10.9 kJ/mol, 10% of their mean size"}, "enthalpy_at_298_K_kJ_per_mol": {"rev-vdW-DF2": 109.8, "r²SCAN-D4": 100.8, "r²SCAN+rVV10": 111.4, "PBE0-D4": 100.5, "range": "10.9 kJ/mol, 10% of their mean size"}, "entropy_at_298_K_and_1_bar_J_per_mol_K": 238, "zero_point_change_kJ_per_mol": -3.2}], "vapour_pressure_over_the_crystal": {"°C": [25, 50, 100, 150], "log10_Pa": {"r²SCAN-D4": [-0.2, 1.2, 3.3, 5.0], "r²SCAN+rVV10": [-0.6, 3.7], "PBE0-D4": [-0.2, 1.2, 3.4, 5.0]}, "K_at_which_it_is_133_Pa_(1_Torr)": {"rev-vdW-DF2": 375, "r²SCAN-D4": 344, "r²SCAN+rVV10": 380, "PBE0-D4": 343, "range": "37 K, 10% of their mean size"}}, "parts_of_the_first_static_energy_kJ_per_mol": {"parting_the_rigid_molecules_in_rev-vdW-DF2": 119.8, "their_relaxing_in_the_gas_in_rev-vdW-DF2": -5.3, "the_D4_term_of_r²SCAN-D4": 71.5, "the_D4_term_of_PBE0-D4": 118.7}, "in_rev-vdW-DF2": {"mean_bonds_Å": {"measured": {"Cu–N": 1.914, "Cu–C": 1.99}, "relaxed_crystal": {"Cu–N": 1.907, "Cu–C": 1.989}, "gas": {"Cu–N": 1.902, "Cu–C": 1.985}}, "crystal": {"density_g_per_cm3": 1.348, "short_contacts_between_molecules_Å": {"C···H": 2.72, "H···H": 2.2, "N···H": 2.69, "Cu···C": 3.5}, "lowest_optical_modes_at_Γ_cm-1": "22 23 30 32 35 37 39 42 44 47 49 52", "space_group": "P2_1/c", "hall_symbol": "-P 2ybc", "cell_Å_and_degrees": [21.689, 5.68, 11.736, 90.0, 101.988, 90.0], "fractional_sites": "Cu 0.2679 0.2793 0.1709; Si 0.1172 0.2927 0.1621; N 0.2680 0.5356 0.0665; N 0.3531 0.3095 0.2542; C 0.3759 0.6486 0.1424; C 0.3173 0.6759 0.0656; C 0.3912 0.4770 0.2301; C 0.3110 0.8729 0.9777; C 0.4557 0.4654 0.3105; C 0.3855 0.1585 0.3500; C 0.4463 0.2913 0.4058; C 0.0488 0.0932 0.1714; C 0.0935 0.4909 0.0317; C 0.1379 0.4726 0.2996; C 0.2306 0.0129 0.2407; C 0.1859 0.1043 0.1465; H 0.4125 0.7760 0.1348; H 0.2292 0.5845 0.0059; H 0.2613 0.9121 0.9396; H 0.3341 0.8257 0.9055; H 0.3333 0.0353 0.0180; H 0.4907 0.4025 0.2611; H 0.4717 0.6405 0.3451; H 0.3548 0.1253 0.4122; H 0.3955 0.9856 0.3141; H 0.4391 0.3880 0.4835; H 0.4868 0.1727 0.4336; H 0.0347 0.9865 0.0918; H 0.0076 0.1969 0.1833; H 0.0614 0.9710 0.2456; H 0.1306 0.6203 0.0257; H 0.0506 0.5907 0.0374; H 0.0832 0.3884 0.9501; H 0.1695 0.6191 0.2888; H 0.1615 0.3639 0.3738; H 0.0951 0.5480 0.3223; H 0.2298 0.0637 0.3307; H 0.2570 0.8517 0.2316; H 0.1812 0.0095 0.0632"}, "gas": {"Cu(C7H11N2)(C5H12Si)": {"search": "The learned potential OrbMol-v2 relaxed 24 shaken starts, with any groups turned, and no other isomer tried. DFT relaxed the shape that it has in the crystal's start, and the potential's lowest. They ended within 0.3 kJ/mol.", "ligand_atoms_at_bonding_distance": "Cu has 2 C and 2 N", "dipole_D": 0.55, "symmetry_within_0.3_Å": {"symmetry_number": 1, "is_chiral": true}, "lowest_modes_cm-1": "23 29 47 51 83 98 102 129 145 150 157 166", "structure_Å": "Cu -0.391 0.237 -0.366; Si -1.626 -2.472 0.774; N -0.192 1.055 1.336; N 1.096 1.074 -1.212; C 1.758 2.348 0.761; C 0.766 1.925 1.659; C 1.880 1.940 -0.577; C 0.780 2.473 3.067; C 2.951 2.491 -1.502; C 1.512 0.942 -2.617; C 2.952 1.476 -2.652; C -2.895 -3.821 0.417; C -1.831 -1.906 2.559; C 0.108 -3.159 0.519; C -1.313 -0.933 -1.667; C -1.921 -1.040 -0.399; H 2.500 3.058 1.128; H -0.829 0.868 2.111; H 0.902 1.655 3.797; H -0.174 2.976 3.293; H 1.594 3.194 3.218; H 2.643 3.495 -1.851; H 3.923 2.604 -0.999; H 1.424 -0.104 -2.949; H 0.842 1.547 -3.261; H 3.656 0.657 -2.429; H 3.228 1.909 -3.624; H -3.922 -3.451 0.562; H -2.753 -4.688 1.083; H -2.812 -4.175 -0.623; H -0.992 -1.267 2.873; H -1.865 -2.771 3.241; H -2.767 -1.340 2.698; H 0.874 -2.395 0.731; H 0.261 -3.514 -0.512; H 0.287 -4.013 1.192; H -0.603 -1.693 -2.013; H -1.761 -0.331 -2.465; H -2.836 -0.448 -0.241"}}}, "run_times": ["r²SCAN single point on a molecule, to choose its spin, in VASP (39 atoms): 58 s on 16 vCPUs (Intel Xeon).", "rev-vdW-DF2 relaxation of a crystal and its cell in VASP (156 atoms): 976 s on 16 vCPUs (AMD EPYC).", "rev-vdW-DF2 force constants of a crystal by finite differences in VASP, 13 runs (312 atoms): 2,661 to 3,894 s each on 32 vCPUs (AMD EPYC, Intel Xeon).", "phonons and free energies from the force constants, in Phonopy (156 atoms): 7 s on 4 vCPUs (AMD EPYC).", "single points on a crystal, up to r²SCAN+rVV10, in VASP (156 atoms): 823 s on 16 vCPUs (AMD EPYC).", "single points on a crystal, up to PBE0, in VASP (156 atoms): 6,544 s on 32 vCPUs (AMD EPYC).", "rev-vdW-DF2 single point on a molecule in its crystal's shape, in VASP (39 atoms): 123 s on 16 vCPUs (AMD EPYC).", "a search of a molecule's shapes, with the learned potential OrbMol-v2 (39 atoms): 84 s on 8 vCPUs (AMD EPYC).", "rev-vdW-DF2 relaxation of a molecule in VASP, 2 runs (39 atoms): 714 to 782 s each on 16 vCPUs (AMD EPYC, Intel Xeon).", "rev-vdW-DF2 force constants of a molecule by finite differences in VASP, 6 runs (39 atoms): 1,711 to 3,408 s each on 16 vCPUs (AMD EPYC, Intel Xeon).", "single points on a molecule, up to r²SCAN+rVV10, in VASP (39 atoms): 447 s on 16 vCPUs (AMD EPYC).", "single points on a molecule, up to PBE0, in VASP (39 atoms): 307 s on 16 vCPUs (AMD EPYC)."]}